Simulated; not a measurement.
{"formula": "BaMnO3", "space_group": "P6_3/mmc", "property": "the gap in a hybrid made for molecules, with unscreened exchange at long range", "method": {"name": "a long-range corrected hybrid, starting from the crystal as relaxed in r²SCAN+U (U = 1.7 eV on Mn)", "program": "dft", "settings": {"hybrid": "CAM-B3LYP"}, "run_in": "CAM-B3LYP", "as_run": ["The DFT code calculated the crystal as relaxed in r²SCAN+U, with no atom moved and in its magnetic order, in CAM-B3LYP, which has 19% exact exchange at short range and 65% at long range, with parameters fitted to molecules."], "in_general": "CAM-B3LYP (Yanai et al., 2004) and LC-ωPBE (Vydrov and Scuseria, 2006) lack a crystal's screening. Spin–orbit coupling and zero-point motion are left out. Allowing for those, in our tests CAM-B3LYP's gaps were 1 to 3 eV too wide in semiconductors and main-group oxides, and LC-ωPBE's 4 to 5, reaching 5 and 7 with partly filled d shells. CAM-B3LYP was within about 1 eV in alkali halides and alkaline-earth fluorides. The DFT code gives the levels and the moments. Our own scripts find the band edges, taking levels between the k-mesh's points from a like hybrid of shorter range."}, "notes": ["The DFT code calculated the crystal as relaxed in r²SCAN+U, with no atom moved and in its magnetic order, in CAM-B3LYP, which has 19% exact exchange at short range and 65% at long range, with parameters fitted to molecules."], "values": {"band_gap_by_CAM-B3LYP_in_eV": 7.04}, "structure": {"cell": {"a": 5.715, "c": 4.842}, "sites": [["Ba", "2c", "1/3", "2/3", 0.25], ["Mn", "2a", 0, 0, 0], ["O", "6h", 0.8517, 0.7034, 0.25]], "relaxed_in": "r²SCAN+U (U = 1.7 eV on Mn)", "starting_structure": "a calculated one from the Materials Project"}, "notes_on_the_results": {"notes": ["Band gap (CAM-B3LYP): 7.04 eV, direct. That is in the zone of the magnetic cell, which is twice as large as the crystal's primitive cell and folds its bands. r²SCAN+U's own gap is 2.75 eV, and direct.", "Moments in CAM-B3LYP: Mn 2.56 (2.54 before) μB, with a net moment of 0.00 μB per formula unit."]}, "run_times": {"this_calculation": ["CAM-B3LYP single point (20 atoms, 32 k-points, spin-polarised): 4.3 min on 16 vCPUs (AMD EPYC)."]}}